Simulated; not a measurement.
{"series": "Binding of C₂H₄NO₂⁻, to give M(II) with 1 × acetohydroxamate, at a net charge of +1", "what_changes": "the element M", "about": "These values are gathered from the members' own records, and the series may have further members that aren't given here. A pair of members is compared in the methods that have both. The methods disagree on it if two put it in opposite orders, each by more than any stated margin, and it's otherwise too close to tell if one is within that margin. Signs are counted likewise. A percentage is null where the mean size is within the margin. Agreement between methods doesn't show that they're right.", "quantities": [{"quantity": "log₁₀ K of binding, with 12 outer waters", "methods_and_checks": ["Single points in def2-TZVPD and SMD water, with any CCSD(T) in a local approximation (DLPNO) and near its basis limit, on B3LYP-D4's structures and vibrations of the lowest forms that a learned potential proposed, at 25 °C. Any CCSD(T) has ωB97M-V's outer waters. All methods share their arrangements, which scatter by about 6 kJ/mol a solute, so small differences between members may be chance. Against 553 binding constants that were measured, or follow from measured constants, ωB97M-V's values with 12 outer waters were 2.5 powers of ten off on average (50% of their mean size), with a mean error of +1.8. The other methods' average misses were: PBE0-D3(BJ) 3.3, r²SCAN-D4 2.9, CCSD(T) 2.5 (on 131). Between like-charged cases that differ only in the ion or the ligand, the 2741 changes were off by 67% of their measured mean size, and 92% of the 1754 of a power of ten or more had the right sign. Within one oxidation state, the 2708 changes were off by 67% of their measured mean size, and 92% of the 1736 of a power of ten or more had the right sign. The check of ωB97M-V, whose marks were 2 powers of ten, 50% and 85%, was missed."], "members": [{"member": "Co", "note": "[Co(H₂O)₆]²⁺ + C₂H₄NO₂⁻ ⇌ [Co(C₂H₄NO₂)(H₂O)₄]⁺ + 2 H₂O.", "ωB97M-V": 7.9, "PBE0-D3(BJ)": 8.5, "r²SCAN-D4": 8.2}, {"member": "Ni", "note": "[Ni(H₂O)₆]²⁺ + C₂H₄NO₂⁻ ⇌ [Ni(C₂H₄NO₂)(H₂O)₄]⁺ + 2 H₂O. Its record lists a doubt.", "ωB97M-V": 9.2, "PBE0-D3(BJ)": 10.0, "r²SCAN-D4": 9.2}, {"member": "Cu", "note": "[Cu(H₂O)₆]²⁺ + C₂H₄NO₂⁻ ⇌ [Cu(C₂H₄NO₂)(H₂O)₃]⁺ + 3 H₂O.", "ωB97M-V": 10.3, "PBE0-D3(BJ)": 11.9, "r²SCAN-D4": 10.8}, {"member": "Zn", "note": "[Zn(H₂O)₆]²⁺ + C₂H₄NO₂⁻ ⇌ [Zn(C₂H₄NO₂)(H₂O)₄]⁺ + 2 H₂O.", "ωB97M-V": 7.5, "PBE0-D3(BJ)": 8.2, "r²SCAN-D4": 7.4, "CCSD(T)": 8.3}], "agreement": {"margin": 0.5, "all methods": {"on_each_member's_sign": {"agree": 4, "disagree": 0}, "on_each_pair's_order": {"agree": 5, "disagree": 0, "too_close_to_tell": 1}}, "PBE0-D3(BJ) against ωB97M-V": {"on_each_member's_sign": {"agree": 4, "disagree": 0}, "on_each_pair's_order": {"agree": 5, "disagree": 0, "too_close_to_tell": 1}, "mean_difference": 0.925, "mean_absolute_difference_as_percent_of_the_mean_size": 10.6, "mean_absolute_difference_in_changes_between_members_as_percent_of_their_mean_size": 32.0}, "r²SCAN-D4 against ωB97M-V": {"on_each_member's_sign": {"agree": 4, "disagree": 0}, "on_each_pair's_order": {"agree": 5, "disagree": 0, "too_close_to_tell": 1}, "mean_difference": 0.175, "mean_absolute_difference_as_percent_of_the_mean_size": 2.6, "mean_absolute_difference_in_changes_between_members_as_percent_of_their_mean_size": 21.6}}}, {"quantity": "log₁₀ K of binding, with no outer waters", "methods_and_checks": ["Single points in def2-TZVPD and SMD water, with any CCSD(T) in a local approximation (DLPNO) and near its basis limit, on B3LYP-D4's structures and vibrations of the lowest forms that a learned potential proposed, at 25 °C. Each species' form was chosen by ωB97M-V, allowing for outer waters, and so needn't be its lowest without them, or in another method. Against 553 binding constants that were measured, or follow from measured constants, ωB97M-V's values with no outer waters were 9.3 powers of ten off on average (185% of their mean size), with a mean error of +9.3. The other methods' average misses were: PBE0-D3(BJ) 10.0, r²SCAN-D4 10.1, LC-ωPBE-D3(BJ) 10.4, CCSD(T) 9.1 (on 188). Between like-charged cases that differ only in the ion or the ligand, the 2741 changes were off by 121% of their measured mean size, and 93% of the 1754 of a power of ten or more had the right sign. Within one oxidation state, the 2708 changes were off by 120% of their measured mean size, and 93% of the 1736 of a power of ten or more had the right sign. The check of ωB97M-V, whose marks were 2 powers of ten, 50% and 85%, was missed."], "members": [{"member": "Co", "note": "[Co(H₂O)₆]²⁺ + C₂H₄NO₂⁻ ⇌ [Co(C₂H₄NO₂)(H₂O)₄]⁺ + 2 H₂O.", "ωB97M-V": 16.3, "PBE0-D3(BJ)": 16.0, "r²SCAN-D4": 17.3, "LC-ωPBE-D3(BJ)": 16.8}, {"member": "Ni", "note": "[Ni(H₂O)₆]²⁺ + C₂H₄NO₂⁻ ⇌ [Ni(C₂H₄NO₂)(H₂O)₄]⁺ + 2 H₂O. Its record lists a doubt.", "ωB97M-V": 17.3, "PBE0-D3(BJ)": 17.1, "r²SCAN-D4": 17.8, "LC-ωPBE-D3(BJ)": 18.0}, {"member": "Cu", "note": "[Cu(H₂O)₆]²⁺ + C₂H₄NO₂⁻ ⇌ [Cu(C₂H₄NO₂)(H₂O)₃]⁺ + 3 H₂O.", "ωB97M-V": 22.2, "PBE0-D3(BJ)": 22.7, "r²SCAN-D4": 23.4, "LC-ωPBE-D3(BJ)": 24.3}, {"member": "Zn", "note": "[Zn(H₂O)₆]²⁺ + C₂H₄NO₂⁻ ⇌ [Zn(C₂H₄NO₂)(H₂O)₄]⁺ + 2 H₂O.", "ωB97M-V": 16.4, "PBE0-D3(BJ)": 16.1, "r²SCAN-D4": 16.3, "LC-ωPBE-D3(BJ)": 16.9, "CCSD(T)": 17.3}], "agreement": {"margin": 0.5, "all methods": {"on_each_member's_sign": {"agree": 4, "disagree": 0}, "on_each_pair's_order": {"agree": 4, "disagree": 0, "too_close_to_tell": 2}}, "PBE0-D3(BJ) against ωB97M-V": {"on_each_member's_sign": {"agree": 4, "disagree": 0}, "on_each_pair's_order": {"agree": 5, "disagree": 0, "too_close_to_tell": 1}, "mean_difference": -0.075, "mean_absolute_difference_as_percent_of_the_mean_size": 1.8, "mean_absolute_difference_in_changes_between_members_as_percent_of_their_mean_size": 13.4}, "r²SCAN-D4 against ωB97M-V": {"on_each_member's_sign": {"agree": 4, "disagree": 0}, "on_each_pair's_order": {"agree": 4, "disagree": 0, "too_close_to_tell": 2}, "mean_difference": 0.65, "mean_absolute_difference_as_percent_of_the_mean_size": 3.9, "mean_absolute_difference_in_changes_between_members_as_percent_of_their_mean_size": 23.7}, "LC-ωPBE-D3(BJ) against ωB97M-V": {"on_each_member's_sign": {"agree": 4, "disagree": 0}, "on_each_pair's_order": {"agree": 5, "disagree": 0, "too_close_to_tell": 1}, "mean_difference": 0.95, "mean_absolute_difference_as_percent_of_the_mean_size": 5.3, "mean_absolute_difference_in_changes_between_members_as_percent_of_their_mean_size": 26.9}}}, {"quantity": "the product's shortest bond from the centre to that ligand, in Å", "methods_and_checks": ["B3LYP-D4 in C-PCM water, with no outer waters. Each species' form was chosen by ωB97M-V, allowing for outer waters, and so needn't be its lowest without them, or in another method."], "members": [{"member": "Co", "note": "In [Co(C₂H₄NO₂)(H₂O)₄]⁺.", "B3LYP-D4": 2.01}, {"member": "Ni", "note": "In [Ni(C₂H₄NO₂)(H₂O)₄]⁺.", "B3LYP-D4": 2.017}, {"member": "Cu", "note": "In [Cu(C₂H₄NO₂)(H₂O)₃]⁺.", "B3LYP-D4": 1.936}, {"member": "Zn", "note": "In [Zn(C₂H₄NO₂)(H₂O)₄]⁺.", "B3LYP-D4": 2.039}]}]}